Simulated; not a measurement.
{"formula": "Zr2FeAg", "space_group": "P4/mmm", "property": "magnetic ground state among collinear orders", "method": {"name": "r²SCAN", "program": "dft", "known_error": "On metals of V to Ni other than oxides and halides in our tests, it told rightly whether a magnet has a net moment or is an antiferromagnet in 82 of 96, made strong magnets' net moments 14% too large on average, and gave moments to 13 of 22 that have no magnetic order. Its competing phases and elements may have used any of our builds. Put on one zero, their energies agreed within 0.13 meV per atom in nine of ten, but about one magnetic run in fifty ended in another state."}, "notes": ["The moments are spins alone, and a site's is that within a sphere whose radius is about 0.4 of its atom's shortest bond.", "r²SCAN puts the magnetic metals Cr, Fe and Co too low in energy beside many of their compounds, so one that has been made can seem unstable, most of all where that element is among its competing phases.", "Plain r²SCAN's moments in the antiferromagnetic metals that we tested were about right where the measured ones are large, but 1 to 2 μB too high where those are about 2 μB or less. Plain r²SCAN also gives moments, small or large, to many metals that have no magnetic order."], "caution": "Some of these results are doubtful; see the notes after them.", "values": {"magnetic_order": "antiferromagnetic", "kind_of_order_is_decided_in_this_method": true, "net_moment_μB_per_formula_unit": 0.0, "site_moments_μB": {"Zr": [0.36, -0.36], "Fe": [1.94, -1.94]}, "list_of_orders": [{"order": "the ground state's order (spins opposed in none of the Fe–Fe pairs at 3.23 Å, none at 4.57 Å and all at 7.07 Å)", "energy_meV_per_magnetic_atom": -12.6}, {"order": "spins opposed in none of the Fe–Fe pairs at 3.23 Å, none at 4.57 Å and half at 7.07 Å", "energy_meV_per_magnetic_atom": -11.2}, {"order": "parallel spins", "energy_meV_per_magnetic_atom": 0}, {"order": "spins opposed in half of the Fe–Fe pairs at 3.23 Å, all at 4.57 Å and all at 7.07 Å", "energy_meV_per_magnetic_atom": 146}, {"order": "spins opposed in all of the Fe–Fe pairs at 3.23 Å, none at 4.57 Å and none at 7.07 Å", "energy_meV_per_magnetic_atom": 230}]}, "structure": {"cell": {"a": 3.236, "c": 7.049}, "sites": [["Zr", "2g", 0, 0, 0.2208], ["Fe", "1c", 0.5, 0.5, 0], ["Ag", "1d", 0.5, 0.5, 0.5]], "relaxed_in": "r²SCAN", "starting_structure": "a calculated one from the Alexandria database"}, "ground_state": {"method": "r²SCAN", "program": "dft", "energy_above_hull_meV_per_atom": 95}, "notes_on_the_results": {"notes": ["By their coarse meshes of k-points, the list's energies can be several meV off.", "Spins are parallel out to 6.47 Å, and opposed in all of the Fe–Fe pairs at 7.05 Å and in none at 7.24 Å. The spins form alternating (001) layers, 7.0 Å apart.", "This is the lowest state found from 14 collinear starts. The list's distances and energies, per Fe, are from rougher runs with fewer k-points, on the structure relaxed from parallel spins. With the two compared states relaxed and with the full k-points, this state lies 8.2 meV per Fe below parallel spins. The list leaves out further states, from +149 up."]}}